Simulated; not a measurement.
{"formula": "Sr2Pd3Sn2", "space_group": "C2/m", "property": "orbital make-up of the electronic states", "method": {"name": "r²SCAN, with Löwdin's projections of the states", "program": "our DFT code", "known_error": "In our tests on 61 crystals, our DFT code and VASP agreed within 0.05 eV on a centre and 1 point on a share nine times in ten, but another choice of orbitals often changes a share by 10 to 60% of itself, and typically moves a centre by 0.1 eV, or by 0.3 for an early metal's d and 0.7 for a metal's p."}, "notes": ["Our DFT code projects the states on free atoms' orbitals, made orthogonal by Löwdin's method, and our own script averages over energy, so counts and shares are approximate.", "A shell's centre is the mean energy of the middle 80% of its filled states, over all its element's atoms, and its marks are the means around their 10% and 90% points. Its count includes its share of the bonds, so a formally empty shell has one too.", "Energies are from the Fermi level, and states are counted down to −12 eV, or −17 for Sn 5s and Sn 5p. A shell may have gaps between its marks, so its centre is a mean and needn't be a level. Weight in a distant band can pull a mark far out, and the centre too.", "Densities of states are of both spins, and are converged to about 5%, except beside narrow peaks and in dips. Those at the Fermi level are averaged over about 0.1 eV, so beside a steep edge they take in its tail.", "The rest of the states lies in shells that aren't named, such as most elements' outer s, or in no orbital, as between the atoms. Most metals' empty p shells aren't projected on, so their neighbours' counts and shares take in part of that weight.", "The empty d shell of Sr is projected on for the shares, and not for the counts.", "The d shell of Sr is wide enough to take in part of the neighbours' states, so its weight at the Fermi level can be too high.", "These states are calculated without spin–orbit coupling, which would split Sn 5p."], "structure": {"cell": {"a": 11.935, "b": 4.252, "c": 7.442, "beta": 113.92}, "sites": [["Sr", "4i", 0.3731, 0, 0.2508], ["Pd", "2a", 0, 0, 0], ["Pd", "4i", 0.1548, 0, 0.4284], ["Sn", "4i", 0.3558, 0, 0.7863]], "relaxed_in": "r²SCAN", "starting_structure": "a calculated one from the Alexandria database"}, "values": {"filled_shells": {"Pd 4d": {"electrons_per_atom": 9.5, "centre_eV": -2.85, "lower_mark_eV": -4.1, "upper_mark_eV": -1.7}, "Sn 5s": {"electrons_per_atom": 1.5, "centre_eV": -7.44, "lower_mark_eV": -8.7, "upper_mark_eV": -2.1}, "Sn 5p": {"electrons_per_atom": 3.2, "centre_eV": -2.48, "lower_mark_eV": -4.6, "upper_mark_eV": -0.4}}, "states_at_the_fermi_level_per_eV_per_atom": 0.3, "mean_states_per_eV_per_atom_in_ranges_from_the_fermi_level": {"−1.5 to 0 eV": 0.53, "−0.3 to 0 eV": 0.47, "0 to 0.3 eV": 0.26, "0 to 1.5 eV": 0.44}, "shares_at_the_fermi_level_percent": {"Sn 5p": 44, "Pd 4d": 25, "Sr 4d": 20, "Sn 5s": 2, "the rest": 9}, "states_at_the_fermi_level_per_eV_per_atom_of_its_element": {"Sr 4d": 0.21, "Pd 4d": 0.17, "Sn 5s": 0.016, "Sn 5p": 0.45}}, "ground_state": {"method": "r²SCAN", "program": "our DFT code", "energy_above_hull_meV_per_atom": 80, "magnetic_order": "none"}, "notes_on_the_results": {"notes": ["Within 1.5 eV of the Fermi level the density of states, per eV and atom and averaged over about 0.1 eV, is highest (0.66) at the lower end of that range. Within 1.5 eV of the Fermi level it is lowest (0.25) at +0.10 eV."]}, "run_times": {"this_property": ["Our DFT code, r²SCAN single point with density of states, 2 runs (7 atoms, 405 k-points, 2,890-point k-mesh for the density of states): 38 to 41 s each on 16 vCPUs (AMD EPYC).", "Of these, the runs added for the analysis of the shells (methods run: r²SCAN) used 11 vCPU-minutes.", "Of these, the runs added for the analysis of the Fermi level (methods run: r²SCAN) used 10 vCPU-minutes.", "A calculation may also rest on runs that weren't added for it."]}}